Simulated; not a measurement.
{"material": "amorphous Ga₀.₆Hf₀.₄O₁.₀₃N₀.₄₄ on SiGe₃", "family": "amorphous insulators on silicon, germanium and other cubic channels", "design": {"channel": "SiGe3", "host": "Ga", "guest": "Hf", "share": 0.4, "nitrogen": 0.3}, "what": "one cell of amorphous Ga₀.₆Hf₀.₄O₁.₀₃N₀.₄₄", "formula": "Ga29Hf19N21O50", "method": "Quenched from the melt with the learned potential PET-MAD, which also gave the vibrations, and relaxed with its cell in r²SCAN (our DFT code). The gap with vibrations is from one snapshot, so its difference from the gap at rest is noisy. A gap is at Γ. It passes over one filled level for every 20 anions, and up to as many empty ones that are spread over fewer than ten atoms. The optical permittivity is from r²SCAN in VASP.", "check_against_measurements": {"summary": "This method failed its check, against internal photoemission from one group on 12 channels and photoemission from seven groups on silicon. Between channels, a change in the insulator's conduction edge over the channel's valence edge was 0.68 eV off (root mean square), where 0.5 was allowed and predicting no change gives 0.70. A change of insulator was 0.69 eV off for electrons, against 0.64, and 0.87 for holes, against 0.92. Without silica, both were about twice as far off as predicting no change. Against internal photoemission, the conduction edges of insulators other than silica lay 0.5 eV too low on silicon, on average, and 0.5 eV too high on germanium. Barriers for holes were 0.7 eV too high on average, and Al₂O₃'s and HfO₂'s on silicon 0.9 to 2.3 eV too high. Nine of the alloy channels weren't compared, SiGe among them. The channel's gap, which the barrier for electrons subtracts, is unchecked, as are the density, the permittivity and the bonds.", "properties": {}}, "caveats": ["By our own rule, a cell is partly crystallised if its cations' strongest Bragg peak is over half a perfect crystal's. Glassy ones have 0.15 to 0.4 of it, and some lie between.", "The hybrid's gaps of these glasses can miss those of real films by about 2 eV either way. Silica's is 9.9 eV against a measured 8.9 (Afanas'ev and Stesmans, 2000)."], "quench_ps": 15.0, "partly_crystallised": false, "density_g_cm3": 7.102, "optical_permittivity_zz": 4.47, "gap_ev": {"r2scan": 2.724, "hse06": 3.596, "dielectric_dependent_pbe0": 4.111, "dielectric_dependent_pbe0_with_vibrations": 4.067}, "cations": {"Ga": {"anions_around": 4.034, "median_bond_angstrom": 1.895}, "Hf": {"anions_around": 6.211, "median_bond_angstrom": 2.129}}, "largest_force_left_ev_angstrom": 0.042, "structure_from_learned_potential": {"lattice_angstrom": [[11.587, 0.0, 0.0], [0.0, 11.587, 0.0], [0.0, 0.0, 11.587]], "sites_fractional": [["O", 0.6285, 0.4209, 0.3402], ["O", 0.3438, 0.8265, 0.7028], ["O", 0.7453, 0.7189, 0.2418], ["N", 0.5404, 0.4957, 0.8682], ["Ga", 0.5809, 0.697, 0.2508], ["Ga", 0.7602, 0.8154, 0.3742], ["Ga", 0.5506, 0.3409, 0.8807], ["Ga", 0.3849, 0.1191, 0.1778], ["N", 0.3582, 0.0495, 0.3306], ["Hf", 0.5226, 0.3981, 0.182], ["O", 0.4825, 0.0218, 0.1103], ["Ga", 0.5971, 0.6073, 0.7667], ["Hf", 0.5301, 0.1896, 0.6007], ["N", 0.1316, 0.5456, 0.9646], ["Ga", 0.9126, 0.1584, 0.666], ["Hf", 0.0791, 0.7115, 0.578], ["Ga", 0.791, 0.2771, 0.9734], ["O", 0.2979, 0.4204, 0.7289], ["O", 0.204, 0.9149, 0.1414], ["Ga", 0.4971, 0.9728, 0.381], ["O", 0.9792, 0.3982, 0.4545], ["Ga", 0.2498, 0.4978, 0.0738], ["O", 0.4887, 0.7495, 0.1296], ["Ga", 0.047, 0.6796, 0.0165], ["O", 0.9979, 0.7149, 0.4207], ["O", 0.9496, 0.8471, 0.5708], ["Ga", 0.5075, 0.1036, 0.9789], ["Hf", 0.1084, 0.2512, 0.0616], ["O", 0.5973, 0.5589, 0.1454], ["O", 0.475, 0.2607, 0.7588], ["O", 0.4208, 0.0642, 0.6452], ["O", 0.4149, 0.4724, 0.3069], ["O", 0.2037, 0.3183, 0.935], ["Ga", 0.981, 0.4727, 0.9242], ["O", 0.8079, 0.1147, 0.9362], ["O", 0.2135, 0.9656, 0.8033], ["N", 0.5098, 0.603, 0.6244], ["O", 0.9303, 0.9442, 0.0988], ["O", 0.7382, 0.3279, 0.1179], ["Ga", 0.036, 0.8732, 0.1858], ["Hf", 0.2264, 0.7757, 0.8282], ["Hf", 0.5109, 0.4642, 0.4654], ["Hf", 0.4228, 0.9675, 0.7805], ["Hf", 0.311, 0.6214, 0.3493], ["N", 0.7272, 0.7454, 0.5141], ["O", 0.0683, 0.7885, 0.7403], ["O", 0.5263, 0.2615, 0.0182], ["O", 0.5691, 0.8585, 0.6959], ["Ga", 0.1415, 0.0562, 0.69], ["N", 0.8305, 0.8539, 0.8419], ["Hf", 0.9282, 0.9966, 0.941], ["Ga", 0.8098, 0.6355, 0.5914], ["Hf", 0.5072, 0.6098, 0.9965], ["N", 0.2159, 0.6341, 0.7119], ["N", 0.2058, 0.205, 0.6768], ["O", 0.1532, 0.5349, 0.3498], ["O", 0.1172, 0.8138, 0.9657], ["O", 0.2421, 0.1415, 0.1101], ["Ga", 0.2436, 0.9377, 0.3021], ["Ga", 0.352, 0.5744, 0.6542], ["O", 0.0399, 0.4431, 0.7722], ["Hf", 0.3044, 0.2502, 0.8143], ["O", 0.7849, 0.2385, 0.3832], ["Ga", 0.7941, 0.6844, 0.874], ["O", 0.2665, 0.6256, 0.1733], ["O", 0.9397, 0.0961, 0.5174], ["N", 0.7018, 0.2906, 0.8376], ["O", 0.7658, 0.4933, 0.5249], ["O", 0.5025, 0.648, 0.3935], ["Hf", 0.2658, 0.3296, 0.5625], ["O", 0.5995, 0.8544, 0.344], ["N", 0.8775, 0.3117, 0.6606], ["N", 0.6265, 0.7186, 0.8951], ["Ga", 0.8903, 0.3698, 0.1504], ["Ga", 0.6594, 0.8682, 0.8318], ["O", 0.6102, 0.353, 0.587], ["O", 0.3309, 0.5018, 0.5079], ["Ga", 0.023, 0.6177, 0.3051], ["O", 0.7301, 0.1186, 0.6445], ["O", 0.1757, 0.3845, 0.161], ["N", 0.3609, 0.1029, 0.8983], ["O", 0.3443, 0.8761, 0.947], ["O", 0.4068, 0.4639, 0.0673], ["Ga", 0.939, 0.8862, 0.7227], ["Ga", 0.9799, 0.426, 0.6184], ["O", 0.9983, 0.263, 0.2158], ["Hf", 0.231, 0.011, 0.9804], ["Ga", 0.9996, 0.9546, 0.4636], ["Ga", 0.1808, 0.509, 0.8089], ["Ga", 0.3478, 0.2119, 0.3748], ["N", 0.4237, 0.2848, 0.5006], ["N", 0.9451, 0.3349, 0.9974], ["N", 0.2009, 0.2688, 0.4111], ["Hf", 0.7359, 0.4013, 0.6945], ["Ga", 0.2911, 0.864, 0.556], ["O", 0.3418, 0.6666, 0.9557], ["N", 0.7638, 0.58, 0.7412], ["Ga", 0.6988, 0.127, 0.8089], ["N", 0.0061, 0.713, 0.1733], ["N", 0.9847, 0.0431, 0.7526], ["O", 0.3177, 0.7952, 0.2901], ["O", 0.5915, 0.0818, 0.4589], ["N", 0.5893, 0.0197, 0.8596], ["Ga", 0.8504, 0.635, 0.1508], ["Hf", 0.8011, 0.4073, 0.3857], ["O", 0.8376, 0.9543, 0.3791], ["O", 0.1612, 0.9579, 0.5552], ["O", 0.966, 0.5859, 0.6076], ["Hf", 0.325, 0.7771, 0.102], ["O", 0.4327, 0.8768, 0.4919], ["O", 0.4362, 0.2534, 0.2444], ["Hf", 0.0959, 0.366, 0.3229], ["Hf", 0.7694, 0.0945, 0.4604], ["Hf", 0.5569, 0.7616, 0.5465], ["O", 0.0727, 0.0932, 0.9745], ["O", 0.2364, 0.7249, 0.492], ["O", 0.084, 0.9401, 0.3275], ["N", 0.8915, 0.6117, 0.9838], ["N", 0.895, 0.5017, 0.2511]]}, "structure_after_r2scan": {"lattice_angstrom": [[11.31, -0.035, 0.096], [-0.035, 11.429, -0.041], [0.096, -0.041, 11.772]], "sites_fractional": [["O", 0.6388, 0.3933, 0.3462], ["O", 0.3251, 0.8316, 0.6901], ["O", 0.749, 0.7027, 0.2667], ["N", 0.5699, 0.4837, 0.8674], ["Ga", 0.5929, 0.7532, 0.2775], ["Ga", 0.8227, 0.771, 0.3976], ["Ga", 0.5539, 0.3294, 0.8997], ["Ga", 0.3799, 0.1124, 0.1814], ["N", 0.3508, 0.0505, 0.332], ["Hf", 0.5509, 0.3798, 0.1899], ["O", 0.4525, 0.9954, 0.1018], ["Ga", 0.5879, 0.6156, 0.7741], ["Hf", 0.5392, 0.1882, 0.6061], ["N", 0.1343, 0.5645, 0.9623], ["Ga", 0.87, 0.1594, 0.6366], ["Hf", 0.0702, 0.7077, 0.5674], ["Ga", 0.8006, 0.2609, 0.9845], ["O", 0.3024, 0.4305, 0.7287], ["O", 0.2239, 0.902, 0.1296], ["Ga", 0.4917, 0.9858, 0.3845], ["O", 0.9939, 0.3981, 0.461], ["Ga", 0.2697, 0.5136, 0.0667], ["O", 0.5254, 0.7342, 0.1379], ["Ga", 0.0355, 0.6964, 0.0258], ["O", 0.965, 0.6918, 0.4146], ["O", 0.958, 0.8541, 0.5486], ["Ga", 0.496, 0.0911, 0.9824], ["Hf", 0.1173, 0.2594, 0.0613], ["O", 0.6557, 0.5241, 0.1256], ["O", 0.4841, 0.2584, 0.7694], ["O", 0.4185, 0.0693, 0.6502], ["O", 0.44, 0.4849, 0.3097], ["O", 0.2162, 0.3328, 0.9353], ["Ga", 0.9794, 0.4771, 0.9428], ["O", 0.8098, 0.1, 0.9426], ["O", 0.1969, 0.9736, 0.7974], ["N", 0.5086, 0.6129, 0.6338], ["O", 0.9162, 0.9519, 0.1002], ["O", 0.7342, 0.2938, 0.1294], ["Ga", 0.9774, 0.8763, 0.2188], ["Hf", 0.1965, 0.7867, 0.8112], ["Hf", 0.5329, 0.4732, 0.4656], ["Hf", 0.4135, 0.9649, 0.7795], ["Hf", 0.3245, 0.6262, 0.3429], ["N", 0.7318, 0.7659, 0.5306], ["O", 0.0496, 0.796, 0.72], ["O", 0.5275, 0.2447, 0.0296], ["O", 0.558, 0.857, 0.7116], ["Ga", 0.128, 0.0764, 0.6924], ["N", 0.828, 0.8527, 0.8325], ["Hf", 0.9372, 0.9804, 0.9425], ["Ga", 0.7943, 0.6305, 0.5948], ["Hf", 0.5394, 0.5914, 0.0095], ["N", 0.1993, 0.6352, 0.7025], ["N", 0.2015, 0.2224, 0.6779], ["O", 0.1558, 0.5468, 0.3481], ["O", 0.0766, 0.8385, 0.9459], ["O", 0.2391, 0.1385, 0.1109], ["Ga", 0.2458, 0.9274, 0.2853], ["Ga", 0.3467, 0.5821, 0.6521], ["O", 0.0258, 0.4383, 0.7819], ["Hf", 0.3075, 0.2541, 0.8113], ["O", 0.7967, 0.2229, 0.3493], ["Ga", 0.7981, 0.6829, 0.8738], ["O", 0.2811, 0.6353, 0.1758], ["O", 0.8946, 0.0781, 0.4937], ["N", 0.7136, 0.2845, 0.8535], ["O", 0.7263, 0.5181, 0.4985], ["O", 0.515, 0.6729, 0.4032], ["Hf", 0.2711, 0.3409, 0.558], ["O", 0.62, 0.9103, 0.3233], ["N", 0.8455, 0.3226, 0.6181], ["N", 0.628, 0.7168, 0.9015], ["Ga", 0.8851, 0.34, 0.1738], ["Ga", 0.6555, 0.8678, 0.8421], ["O", 0.6047, 0.3626, 0.6008], ["O", 0.3375, 0.5128, 0.5056], ["Ga", 0.0164, 0.6097, 0.2898], ["O", 0.7068, 0.121, 0.6653], ["O", 0.1827, 0.399, 0.1553], ["N", 0.3519, 0.1015, 0.898], ["O", 0.3288, 0.8595, 0.9272], ["O", 0.4323, 0.4555, 0.0817], ["Ga", 0.9199, 0.8978, 0.7011], ["Ga", 0.9751, 0.4215, 0.6296], ["O", 0.0172, 0.2518, 0.2192], ["Hf", 0.2227, 0.0048, 0.9831], ["Ga", 0.0219, 0.9758, 0.4653], ["Ga", 0.1731, 0.5101, 0.8078], ["Ga", 0.3547, 0.2138, 0.3786], ["N", 0.4307, 0.286, 0.5028], ["N", 0.9476, 0.3353, 0.0154], ["N", 0.2074, 0.2782, 0.4095], ["Hf", 0.7136, 0.4041, 0.7228], ["Ga", 0.2848, 0.8812, 0.547], ["O", 0.3713, 0.6472, 0.9804], ["N", 0.7605, 0.5801, 0.743], ["Ga", 0.6991, 0.1205, 0.8236], ["N", 0.0059, 0.7216, 0.179], ["N", 0.9628, 0.0579, 0.7259], ["O", 0.3514, 0.8026, 0.286], ["O", 0.6007, 0.0917, 0.4589], ["N", 0.5816, 0.0141, 0.8684], ["Ga", 0.8065, 0.5906, 0.1564], ["Hf", 0.8115, 0.3868, 0.4193], ["O", 0.8616, 0.918, 0.3336], ["O", 0.1637, 0.9911, 0.5497], ["O", 0.9563, 0.5812, 0.6059], ["Hf", 0.3601, 0.7818, 0.0973], ["O", 0.4387, 0.8878, 0.4968], ["O", 0.4465, 0.2439, 0.2463], ["Hf", 0.1045, 0.3723, 0.3187], ["Hf", 0.7606, 0.0616, 0.3827], ["Hf", 0.5561, 0.7711, 0.5603], ["O", 0.0715, 0.0991, 0.968], ["O", 0.2234, 0.7454, 0.4774], ["O", 0.0885, 0.9437, 0.324], ["N", 0.8833, 0.6111, 0.9946], ["N", 0.8934, 0.4818, 0.2625]]}, "run_times": ["r²SCAN and HSE06 on the channel's crystal in our DFT code (8 atoms): 227 s on 16 vCPUs (AMD EPYC).", "melt, quench and vibrations of the glass with PET-MAD, 6 runs (119 atoms): 1,330 to 1,937 s each on 4 vCPUs (AMD EPYC, Intel Xeon).", "r²SCAN relaxation of the glass in our DFT code, 6 runs (119 atoms): 323 to 1,341 s each on 16 vCPUs (Intel Xeon).", "levels of the glass in our DFT code, once with HSE06 and twice with dielectric-dependent PBE0, 6 runs (119 atoms): 588 to 1,391 s each on 16 vCPUs (AMD EPYC, Intel Xeon).", "melt and quench of the insulator on the channel with PET-MAD, 10 runs (238 atoms): 553 to 1,222 s each on 16 vCPUs (AMD EPYC, Intel Xeon).", "r²SCAN relaxation of the stack in our DFT code, 10 runs (238 atoms): 267 to 1,088 s each on 16 vCPUs (AMD EPYC, Intel Xeon)."]}